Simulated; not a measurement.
{"formula": "Ca2AgZn16", "space_group": "R3m", "property": "electric field gradients and quadrupole couplings", "method": {"name": "r²SCAN", "program": "dft", "known_error": "In our tests on 74 crystals, 83 quadrupole couplings of various elements lay typically 10% from the measured ones, and within 25% four times in five, though small ones can be far off."}, "notes": ["The gradients are for atoms at rest. Vzz is the tensor's principal value of largest size. A coupling is the size of eQVzz/h, for the isotope's tabulated quadrupole moment Q (Stone, IAEA, INDC(NDS)-0833, 2021). A site's number counts its element's sites in the structure's order."], "caution": "Some of these results are doubtful; see the notes after them.", "values": {"sites": {"Ca1": {"Vzz_1e21_V_per_m2": 0.09, "asymmetry": 0.0, "isotope": "43Ca", "quadrupole_coupling_size_MHz": 0.091, "highest_NQR_line_MHz": 0.02}, "Ca2": {"Vzz_1e21_V_per_m2": null}, "Ag": {"Vzz_1e21_V_per_m2": 3.31, "asymmetry": 0.0}, "Zn1": {"Vzz_1e21_V_per_m2": 0.89, "asymmetry": 0.0, "Vzz_axis": "along c (towards a neighbouring Ag)", "isotope": "67Zn", "quadrupole_coupling_size_MHz": 2.64, "highest_NQR_line_MHz": 0.791}, "Zn2": {"Vzz_1e21_V_per_m2": -1.01, "asymmetry": 0.55, "Vzz_axis": "at right angles to c", "isotope": "67Zn", "quadrupole_coupling_size_MHz": 2.99, "highest_NQR_line_MHz": 0.852}, "Zn3": {"Vzz_1e21_V_per_m2": -1.39, "asymmetry": 0.41, "Vzz_axis": "along c", "isotope": "67Zn", "quadrupole_coupling_size_MHz": 4.1, "highest_NQR_line_MHz": 1.19}, "Zn4": {"Vzz_1e21_V_per_m2": -1.32, "asymmetry": 0.71, "Vzz_axis": "at right angles to c", "isotope": "67Zn", "quadrupole_coupling_size_MHz": 3.9, "highest_NQR_line_MHz": 1.08}, "Zn5": {"Vzz_1e21_V_per_m2": 2.71, "asymmetry": 0.63, "Vzz_axis": "at right angles to c", "isotope": "67Zn", "quadrupole_coupling_size_MHz": 8.0, "highest_NQR_line_MHz": 2.25}}}, "structure": {"cell": {"a": 8.992, "c": 12.989}, "sites": [["Ca", "3a", 0, 0, 0], ["Ca", "3a", 0, 0, 0.3187], ["Ag", "3a", 0, 0, 0.5596], ["Zn", "3a", 0, 0, 0.7662], ["Zn", "9b", 0.1631, 0.8369, 0.1462], ["Zn", "9b", 0.1682, 0.8318, 0.492], ["Zn", "9b", 0.1699, 0.8301, 0.8379], ["Zn", "18c", 0.0364, 0.3694, 0.3251]], "relaxed_in": "r²SCAN", "starting_structure": "a calculated one from the Alexandria database"}, "ground_state": {"method": "r²SCAN", "program": "dft", "energy_above_hull_meV_per_atom": 14, "magnetic_order": "none"}, "notes_on_the_results": {"notes": ["In 10²¹ V/m², Vzz comes out as −0.01 (asymmetry 0.00) at Ca2. That isn't given as a value, since it changes much with the k-points.", "At Zn2, a coarser mesh of k-points changes the gradient by 16%.", "At Zn3, a coarser mesh of k-points changes the gradient by 9%.", "At Zn4, a coarser mesh of k-points changes the gradient by 8%.", "At Ca1 and Ag, a coarser mesh of k-points may change the gradient by up to a quarter, or by 0.04 × 10²¹ V/m² where it is small."]}, "run_times": {"this_property": ["r²SCAN single point with electric field gradients, 2 runs (19 atoms): 29 s (400 k-points) and 51 s (720 k-points) on 16 vCPUs."]}}